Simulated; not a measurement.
{"formula": "Ba12PdAu5", "space_group": "C2/m", "property": "orbital make-up of the electronic states", "method": {"name": "r²SCAN+rVV10, with Löwdin's projections of the states", "program": "our DFT code", "known_error": "In our tests on 61 crystals, our DFT code and VASP agreed within 0.05 eV on a centre and 1 point on a share nine times in ten, but another choice of orbitals often changes a share by 10 to 60% of itself, and typically moves a centre by 0.1 eV, or by 0.3 for an early metal's d and 0.7 for a metal's p."}, "notes": ["Our DFT code projects the states on free atoms' orbitals, made orthogonal by Löwdin's method, and our own script averages over energy, so counts and shares are approximate.", "The values leave out spin–orbit coupling."], "caution": "Some of these results are doubtful; see the notes after them.", "values": {"filled_shells": null, "shares_at_the_fermi_level_percent": null}, "structure": {"cell": {"a": 8.116, "b": 14.055, "c": 15.21, "beta": 100.22}, "sites": [["Ba", "4i", 0.127, 0, 0.3812], ["Ba", "4i", 0.2853, 0, 0.8832], ["Ba", "8j", 0.1265, 0.3335, 0.3788], ["Ba", "8j", 0.201, 0.1621, 0.1168], ["Pd", "2a", 0, 0, 0], ["Au", "2d", 0, 0.5, 0.5], ["Au", "4g", 0, 0.3333, 0], ["Au", "4h", 0, 0.1676, 0.5]], "relaxed_in": "r²SCAN+rVV10", "starting_structure": "a calculated one from the Alexandria database"}, "ground_state": {"method": "r²SCAN+rVV10", "program": "our DFT code", "energy_above_hull_meV_per_atom": 17, "magnetic_order": "ferromagnetic"}, "notes_on_the_results": {"notes": ["A run for this analysis departs from the ground state's: a moment differs by 1.06 μB. So one of the two isn't converged, or they are in different states. For that reason its figures, which follow, don't count as the crystal's values. Filled states per atom, of the shells that this analysis covers, with their centre, and in brackets their mean energies around the 10% and the 90% mark: Ba 5p, 6.0 electrons at −14.55 eV (−14.74 to −14.38); Pd 4d, 9.7 electrons at −3.08 eV (−3.12 to −3.01); Au 5d, 9.8 electrons at −4.97 eV (−5.09 to −4.87). Energies are from the Fermi level, and states are counted down to −12 eV, or −17 for Ba 5p. A shell may have gaps between its marks, and a little weight in a distant band can pull either one far out.", "A run for this analysis departs from the ground state's: a moment differs by 1.06 μB. So one of the two isn't converged, or they are in different states. For that reason its figures, which follow, don't count as the crystal's values. States at the Fermi level, per eV and per atom of each element: Ba 5d 0.777, Pd 4d 0.029 and Au 5d 0.023. So the states there are 69% Ba 5d, 1% Au 5d and 30% in other orbitals. The d shell of Ba is wide enough to take in part of its neighbours' states, so its share can be too high. All the states, of both spins, per eV and atom: 0.755 at the Fermi level. Below it they average 0.715 over 0.3 eV and 0.598 over 1.5 eV, and above it 1.087 and 1.625. Within 1.5 eV of the Fermi level, and averaged over about 0.1 eV, that density is highest (2.32) at +1.05 eV, and stays above half of that from +0.43 to +1.48 eV. It is lowest (0.18) at the lower end of that range.", "The remaining notes are on the crystal's structure and ground state.", "DFT often gives a metal weak moments that the real one lacks, so this one's may not be real."]}, "run_times": {"this_property": ["Our DFT code, r²SCAN+rVV10 single point with density of states, 4 runs (18 atoms, 500-point k-mesh for the density of states, spin-polarised): from 7.8 min (75 k-points) to 28 min (256 k-points) on 16 vCPUs, summing to 74 min.", "Of these, the runs added for the analysis of the shells (methods run: r²SCAN+rVV10) used 9.5 vCPU-hours.", "Of these, the runs added for the analysis of the Fermi level (methods run: r²SCAN+rVV10) used 10 vCPU-hours.", "A calculation may also rest on runs that weren't added for it."]}}